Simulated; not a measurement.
{"step": "CHNH* → HCN* + H*", "face": "Ru(10-11)", "about": "Part of a network of reactions for the thermal atomic layer deposition of Ru on itself. The slab was cut from the crystal at rev-vdW-DF2's lattice (a = 2.711, c = 4.276 Å), and is 6.5 Å thick, with its lowest 50% of atoms held. In rev-vdW-DF2 its surface energy is 10% above that of the lowest face that was tried, (0001). In rev-vdW-DF2's tests of this slab with Cl, CO and an adatom, a finer k-mesh than the energies' moved an energy of adsorption by up to 0.02 eV (1.0%), a wider cell (where the site was the same) by 0.008 eV (0.4%), and more held layers by 0.09 eV (4.8%), where the percentages are of those energies' mean size.", "method": "Plane-wave PAW DFT in our DFT code. rev-vdW-DF2 made the structures and vibrations, from starts that learned potentials proposed, and r²SCAN+rVV10, optB88-vdW and RPBE are single points on those structures. optB88-vdW is close kin to rev-vdW-DF2, so their agreement shows little, and RPBE has no dispersion, so it binds large fragments too weakly. A star marks what is adsorbed. Each fragment is alone in its cell on a clean face, where a film that grows is crowded and rough. Energies are electronic, with no zero-point energy unless they say so. The slab is Ru56, with its lowest 28 atoms held, in a cell of 0.93 nm² by 22.5 Å, with a dipole correction. Its k-mesh is 2×2 shifted for structures and 3×3 for energies, which are extrapolated from a Gaussian smearing of 0.2 eV. Each energy had a search for lower electronic states. rev-vdW-DF2's also tested for a magnet, and the other methods have spin only where it found one. Wavenumbers are with the slab held still, so by the reduced mass the stretch of a bond to one of its atoms is too low, by up to about half where that atom is much the lighter. Reactants and products are each at their lowest found, and apart, from runs that aren't among those timed here. Atoms count as bonded within 1.22 times the sum of their covalent radii plus 0.1 Å, and hollows of different stacking aren't told apart.", "search": "The learned potential PET-MAD began 18 scans and 40 guesses with the bonds half made, and refined the lowest, which it also tried at 24 other places. Another learned potential climbed from 32 copies of the lowest tops. DFT tried 3 of the lowest paths, and a lower one may exist. Moves between sites and conformers are taken to be faster than the step. One calculator jumped between all these structures, which is the likely cause of any warning on its trajectory's energy.", "known_errors": ["Against 15 barriers of small molecules on Ru, Rh, Ir and NiAl, derived from measurements (three are those of functionals that match molecular beams, one of them RPBE), the mean absolute error was 0.41 eV (46% of the mean size) in rev-vdW-DF2, 0.50 (55%) in r²SCAN+rVV10, 0.35 (39%) in optB88-vdW and 0.16 (18%) in RPBE. On average rev-vdW-DF2 put the 7 from the gas 0.56 eV (77%) too low, the 5 splittings on the surface 0.29 eV (31%) too low and the 3 recombinations 0.28 eV (22%) too high. In rev-vdW-DF2, 29 differences between them of over 0.2 eV (0.87 on average) were 58% off, and 86% had the right sign. So rev-vdW-DF2 missed our pass mark (0.2 eV and 25%, with differences under 50% off and 85% right in sign). RPBE met it. Trends between faces are barely tested. No measured case had a halogen, a precursor or a large ligand, or was on Mo or a silicide.", "A random 162 steps were searched again on PET-MAD alone, about three times as hard and from another seed. In rev-vdW-DF2 its top was over 0.1 eV lower (about 14% of a typical barrier) in 24, and that much higher in 11. Only 10 of the lower ones were converged saddles that lead to the products, and those were at most 0.5 eV lower.", "As a test of the program alone, VASP made r²SCAN+rVV10 single points on the same structures for 1099 steps of smaller fragments without spin. Its barriers differed from our DFT code's by a mean 0.004 eV (0.6% of their mean size), and by at most 0.03."], "outcome": "The top is a saddle that was converged on DFT's forces, with a negative curvature along its mode. DFT relaxations from its two sides gave the structures before and after it. Those could stop at 0.05 eV/Å, so either may be a shelf and no true minimum.", "top_above_the_reactants_eV": {"rev-vdW-DF2": 1.15, "r²SCAN+rVV10": 1.18, "optB88-vdW": 1.19, "RPBE": 1.18, "range": "0.04 eV, 3% of their mean size (0.04 eV without RPBE)"}, "reaction_energy_eV": {"rev-vdW-DF2": -0.01, "r²SCAN+rVV10": -0.09, "optB88-vdW": 0.04, "RPBE": 0.04, "range": "0.13 eV, of values near zero (0.13 eV without RPBE)", "signs": "differ"}, "rates": {"about": "By transition-state theory, at kT/h over the highest in free energy of the top and the two sides, with no tunnelling, diffusion or count of equivalent paths. Where two fragments meet, a constant is per site, and is to be multiplied by both coverages. The adsorbate's atoms vibrate harmonically on a rigid slab, with imaginary modes and those under 50 cm⁻¹ raised to that, which understates the entropy of what is loosely bound.", "°C": [200, 300, 400], "forward": {"rev-vdW-DF2_zero_point_change_to_the_top_eV": -0.2, "rev-vdW-DF2_prefactor_over_the_top_at_300_°C_per_s": "1.5e+13", "log10_rate_constant_per_s": {"rev-vdW-DF2": [3.0, 4.8, 6.1], "r²SCAN+rVV10": [2.7, 4.6, 5.9], "optB88-vdW": [2.5, 4.4, 5.8], "RPBE": [2.6, 4.6, 5.9], "range": [0.5, 0.4, 0.3], "range_without_RPBE": [0.5, 0.4, 0.3]}}, "backward": {"rev-vdW-DF2_zero_point_change_to_the_top_eV": -0.03, "rev-vdW-DF2_prefactor_over_the_top_at_300_°C_per_s": "1.1e+13", "log10_rate_constant_per_s": {"rev-vdW-DF2": [1.0, 3.1, 4.6], "r²SCAN+rVV10": [-0.2, 2.2, 3.8], "optB88-vdW": [1.1, 3.2, 4.7], "RPBE": [1.2, 3.4, 4.8], "range": [1.4, 1.2, 1.0], "range_without_RPBE": [1.3, 1.0, 0.9]}}}, "in_rev-vdW-DF2": {"apart": {"CHNH*": "C to 2 Ru; N to 2 Ru", "HCN*": "C to 2 Ru; N to 2 Ru", "H*": "H to 3 Ru"}, "along_the_path": {"before": {"eV_against_the_top_on_the_structures_mesh": -1.15, "parting_N3–H4_Å": 1.03, "bonded": "C to 2 Ru; N to 2 Ru"}, "top": {"eV_against_the_top_on_the_structures_mesh": 0.0, "parting_N3–H4_Å": 1.49, "bonded": "C to 2 Ru; N to 2 Ru; H to 1 Ru"}, "after": {"eV_against_the_top_on_the_structures_mesh": -1.02, "parting_N3–H4_Å": 2.86, "bonded": "C to 2 Ru; N to 2 Ru; H to 3 Ru"}}, "at_the_top": {"bonds_to_the_slab_Å": {"C1–Ru(s)": [2.09, 2.1], "N3–Ru(s)": [1.97, 2.13], "H4–Ru(s)": [1.7]}, "own_bonds_Å": {"C1–H2": 1.11, "C1–N3": 1.38}, "bader_charge_e": -0.69, "bader_charges_e": {"C1": 0.09, "H2": 0.08, "N3": -0.94, "H4": 0.08}, "work_function_eV": {"clean": 5.2, "with_it": 5.03}, "d_band_centre_of_the_bonded_atoms_when_clean_eV": -1.38, "largest_move_of_a_slab_atom_Å": 0.1, "wavenumbers_cm-1": "1162i 208 330 345 444 482 564 635 1059 1100 1647 2915", "structure_Å": "C1 0.00 0.00 1.34; H2 0.18 0.49 2.31; N3 -0.11 -1.37 1.34; H4 1.19 -2.08 1.48; Ru(s) 1.20 0.76 -0.21; Ru(s) -1.46 0.81 0.08; Ru(s) 1.23 -1.95 -0.22; Ru(s) -1.47 -2.01 0.08"}}, "run_times": ["a search for a fragment's poses with the learned potential PET-MAD (60 atoms): 189 s on 16 vCPUs (Intel Xeon).", "a search for a step's saddles with the learned potential PET-MAD (60 atoms): 472 s on 16 vCPUs (AMD EPYC).", "rev-vdW-DF2 search for a saddle and its ends in our DFT code, with the learned potential PET-MAD choosing the steps (60 atoms): 761 s on 16 vCPUs (AMD EPYC).", "rev-vdW-DF2 relaxation of a slab in our DFT code (56 atoms): 27 s on 16 vCPUs (AMD EPYC).", "rev-vdW-DF2 single point on a slab in our DFT code, with a search for lower electronic states, 3 runs (56 to 60 atoms): 19 to 409 s each on 16 vCPUs (AMD EPYC, Intel Xeon).", "r²SCAN+rVV10 single point on a slab in our DFT code, with a search for lower electronic states, 2 runs (56 to 60 atoms): 134 to 169 s each on 16 vCPUs (AMD EPYC).", "optB88-vdW single point on a slab in our DFT code, with a search for lower electronic states, 2 runs (56 to 60 atoms): 45 to 81 s each on 16 vCPUs (AMD EPYC, Intel Xeon).", "RPBE single point on a slab in our DFT code, with a search for lower electronic states, 2 runs (56 to 60 atoms): 41 to 65 s each on 16 vCPUs (Intel Xeon).", "searches for saddles and their ends with a learned potential, and not DFT (60 atoms): 14 s on one shared H100.", "rev-vdW-DF2 force constants of an adsorbate by finite differences in our DFT code (60 atoms): 1,095 s on 16 vCPUs (Intel Xeon)."]}